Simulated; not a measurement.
{"formula": "La2AgGaS5", "space_group": "Cmc2_1", "property": "elastic stiffness", "method": {"name": "r²SCAN, from the stresses under strains of about 1% with the atoms relaxed, at 0 K", "program": "dft", "known_error": "In our tests of r²SCAN on semiconductors and insulators without moments, the bulk modulus was typically 6% from the measured one (167 crystals), and the shear modulus 4%, mostly too high (57)."}, "notes": ["The constants are the independent ones, in Voigt's notation, with x along a and y in the plane of a and b.", "The first three moduli are a polycrystal's, as Hill's means of Reuss's and Voigt's bounds, and they give the sound speeds and the Debye temperature. The hydrostatic bulk modulus is a single crystal's, in the limit of zero pressure. The minimum conductivity is Cahill's estimate of what vibrations alone would carry in the same solid fully disordered, at high temperature, and isn't the crystal's.", "An elastically stable crystal can still have unstable vibrations.", "The remaining notes are on the crystal's structure and ground state.", "r²SCAN puts Cu's and Ag's filled d levels too high, so such a compound's gap is typically 0.6 to 1.1 eV too narrow, and can close."], "structure": {"cell": {"a": 3.954, "b": 17.635, "c": 11.471}, "sites": [["Ag", "4a", 0, 0.2261, 0], ["La", "4a", 0, 0.1215, 0.34], ["La", "4a", 0, 0.128, 0.7231], ["Ga", "4a", 0, 0.4341, 0.5735], ["S", "4a", 0, 0.0409, 0.9701], ["S", "4a", 0, 0.2916, 0.3473], ["S", "4a", 0, 0.3194, 0.6642], ["S", "4a", 0, 0.3674, 0.0266], ["S", "4a", 0, 0.4982, 0.7475]], "relaxed_in": "r²SCAN", "starting_structure": "a calculated one from the Alexandria database"}, "values": {"bulk_modulus_GPa": 66.4, "shear_modulus_GPa": 29.7, "young_modulus_GPa": 77.6, "poisson_ratio": 0.31, "elastically_stable": true, "elastic_constants_GPa": {"C11": 145, "C12": 47.4, "C13": 49.5, "C22": 77.7, "C23": 47.8, "C33": 105, "C44": 23.5, "C55": 38.8, "C66": 31.1}, "density_g_per_cm3": 5.11, "hydrostatic_bulk_modulus_GPa": 64.2, "bulk_modulus_bounds_GPa": [64.2, 68.6], "shear_modulus_bounds_GPa": [28.5, 30.9], "universal_anisotropy_index": 0.47, "bulk_over_shear_modulus": 2.23, "young_moduli_along_x_y_z_GPa": [110, 50.9, 72.2], "linear_compressibilities_along_x_y_z_per_TPa": [2.6, 8.59, 4.38], "longitudinal_sound_speed_km_per_s": 4.55, "transverse_sound_speed_km_per_s": 2.41, "mean_sound_speed_km_per_s": 2.69, "debye_temperature_K": 285, "minimum_lattice_thermal_conductivity_W_per_m_K": 0.66}, "ground_state": {"method": "r²SCAN", "program": "dft", "energy_above_hull_meV_per_atom": 42, "magnetic_order": "none"}, "run_times": {"this_property": ["r²SCAN relaxation in a fixed cell for the elastic constants, 7 runs (18 atoms, 81 k-points): from 24 s (4 steps) to 81 s (7 steps) on 16 vCPUs, summing to 6.8 min."]}}